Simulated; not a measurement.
{"formula": "KLiAgPS4", "space_group": "I-4", "property": "orbital make-up of the electronic states", "method": {"name": "r²SCAN, with Löwdin's projections of the states", "program": "our DFT code", "known_error": "In our tests on 61 crystals, our DFT code and VASP agreed within 0.05 eV on a centre and 1 point on a share nine times in ten, but another choice of orbitals often changes a share by 10 to 60% of itself, and typically moves a centre by 0.1 eV, or by 0.3 for an early metal's d and 0.7 for a metal's p."}, "notes": ["Our DFT code projects the states on free atoms' orbitals, made orthogonal by Löwdin's method, and our own script averages over energy, so counts and shares are approximate.", "A shell's centre is the mean energy of the middle 80% of its filled states, over all its element's atoms, and its marks are the means around their 10% and 90% points. Its count includes its share of the bonds, so a formally empty shell has one too.", "Energies are from the valence-band top, and states are counted down to −12 eV, or −17 for K 3p, P 3p and S 3p. A shell may have gaps between its marks, so its centre is a mean and needn't be a level. Weight in a distant band can pull a mark far out, and the centre too.", "The shares of the highest filled and the lowest empty state are means over any states that are degenerate with them. Those within 0.3 eV can differ, since a flatter band nearby can outweigh that state.", "The remaining notes are on the crystal's structure and ground state.", "r²SCAN puts Cu's and Ag's filled d levels too high, so such a compound's gap is typically 0.6 to 1.1 eV too narrow, and can close."], "caution": "Some of these results are doubtful; see the notes after them.", "structure": {"cell": {"a": 6.55, "c": 8.207}, "sites": [["K", "2a", 0, 0, 0], ["Li", "2c", 0, 0.5, 0.25], ["Ag", "2d", 0, 0.5, 0.75], ["P", "2b", 0, 0, 0.5], ["S", "8g", 0.176, 0.1887, 0.3579]], "relaxed_in": "r²SCAN", "starting_structure": "a calculated one from the Open Quantum Materials Database"}, "values": {"filled_shells": {"K 3p": {"electrons_per_atom": 6.0, "centre_eV": -13.26, "lower_mark_eV": -13.5, "upper_mark_eV": -12.9}, "Ag 4d": {"electrons_per_atom": 9.9, "centre_eV": -3.15, "lower_mark_eV": -4.1, "upper_mark_eV": -1.4}, "P 3p": {"electrons_per_atom": 2.8, "centre_eV": null, "lower_mark_eV": null, "upper_mark_eV": -4.6}, "S 3p": {"electrons_per_atom": 4.8, "centre_eV": -2.85, "lower_mark_eV": -6.1, "upper_mark_eV": -0.9}}, "shares_within_0.3_eV_of_the_valence_band_top_percent": {"S 3p": 73, "Ag 4d": 23, "P 3p": 1, "the rest": 3}, "shares_within_0.3_eV_of_the_conduction_band_bottom_percent": {"S 3p": 48, "P 3p": 2, "Ag 4d": 2, "the rest": 48}, "shares_of_the_highest_filled_state_percent": {"S 3p": 75, "Ag 4d": 22, "the rest": 3}, "shares_of_the_lowest_empty_state_percent": {"S 3p": 49, "Ag 4d": 2, "the rest": 49}}, "ground_state": {"method": "r²SCAN", "program": "our DFT code", "energy_above_hull_meV_per_atom": 0, "magnetic_order": "none"}, "notes_on_the_results": {"notes": ["Part of P 3p lies far down, among the s bands, which pull its lower mark down to −13.4 eV, and can pull its centre too, which comes out at −8.10 eV, so neither is given as a value.", "The highest energy at which K 3p holds most of the states is −13.26 eV, with no empty range between that and the next filled states.", "The rest of the states lies in shells that aren't named, such as most elements' outer s, or in no orbital, as between the atoms. At the conduction-band bottom it is so large that the named shells are a poor description. Most metals' empty p shells aren't projected on, so their neighbours' counts and shares take in part of that weight."]}, "run_times": {"this_property": ["Our DFT code, r²SCAN single point with density of states (8 atoms, 6×6×6 k-mesh, 12×12×12 k-mesh for the density of states): 15 s on 16 vCPUs (AMD EPYC)."]}}